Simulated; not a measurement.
{"formula": "SrMgSbF", "space_group": "P4/nmm", "property": "point defect", "of": {"defect": "Sb vacancy"}, "method": {"name": "DD-RSH-CAM supercell at one k-point, with the atoms held where r²SCAN left them after a search in PBEsol, and corrected for its size", "program": "Our DFT code for the hybrid's energies, with VASP 6.6.1 for the search and the defect's orbitals, our DFT code for the band gap and the permittivities, and pydefect 0.10.1 for the correction", "known_error": "Seven anion vacancies' levels were 0.2 eV from measured ones on average. Those checks against measurement, and any on this hybrid's levels in the notes, took its energies from VASP, and weren't repeated with our DFT code's, which are used here."}, "notes": ["Charges from +3 to −3 were calculated, in a supercell of 48 atoms whose images lie 10.0 Å apart. There, at one mean-value k-point, away from Γ, VASP relaxed 18 defect structures with PBEsol, and then, with r²SCAN, the best at each charge that the defect held. A relaxation stops, often at its first step in the second functional, once it is predicted to gain under 4 meV more in the first or 8 meV in the second, and that gain is counted. One that runs out of steps may have up to 50 meV left. The size correction (after Kumagai and Oba) uses a static permittivity of 14.8 to 15.7 by axis.", "In our tests on seven alkali halides, DD-RSH-CAM's gap was within 0.45 eV of the measured one in five, and 0.8 and 1.3 eV too wide in the two fluorides. So this gap may be too wide, and levels may lie nearer one edge or both than is given.", "The remaining notes are on the crystal's structure and ground state.", "The gap in r²SCAN is typically 20 to 30% too narrow, by our tests.", "With spin–orbit coupling a gap in r²SCAN is usually too narrow, so it needn't be nearer the real one than the gap without."], "structure": {"origin_choice": 2, "cell": {"a": 4.467, "c": 9.442}, "sites": [["Sr", "2c", 0.25, 0.25, 0.3725], ["Mg", "2a", 0.75, 0.25, 0], ["Sb", "2c", 0.25, 0.25, 0.8121], ["F", "2b", 0.75, 0.25, 0.5]], "relaxed_in": "r²SCAN", "starting_structure": "a calculated one from the Alexandria database"}, "values": {"host_band_gap_eV": 1.98, "stable_charges": [2, 1, 0], "transition_levels": [{"charges": "+2/+1", "above_valence_band_eV": 0.38, "below_conduction_band_eV": 1.6}, {"charges": "+1/0", "above_valence_band_eV": 1.71, "below_conduction_band_eV": 0.27}]}, "ground_state": {"method": "r²SCAN", "program": "our DFT code", "energy_above_hull_meV_per_atom": 24, "magnetic_order": "none"}, "notes_on_the_results": {"notes": ["VASP then ran DD-RSH-CAM on six of the defect's structures and on the perfect cell, with the atoms held. Those are the states that were stable in r²SCAN or might become so, and the hybrid hasn't tested any other charge. The valence-band top is the perfect cell's highest level, moved by r²SCAN's step from its k-point to the true top, and the gap of 2.0 eV is DD-RSH-CAM's by our DFT code. These values leave out spin–orbit coupling, which narrows the ground state's gap by 0.17 eV. DD-RSH-CAM's share of exact exchange falls from 100% at short range to 16% at long range, which is the inverse of the crystal's electronic permittivity, and is half way between at 0.4 Å. Our DFT code then ran each of VASP's DD-RSH-CAM supercells again, with its own PAW files, starting from VASP's spins, and sought no other spin. The hybrid's energies and forces, the potentials for its size corrections and the perfect cell's levels are all our DFT code's. VASP's runs give only the shapes and heights of the defect's orbitals, which decide whether a state counts, and the atoms' shares of the spin.", "As the Fermi level rises through the gap, the defect's charge goes from +2 to +1, then 0. (+2/+1) lies 0.38 eV above the valence-band top and 1.60 eV below the conduction-band bottom. (+1/0) lies 1.71 eV above the valence-band top and 0.27 eV below the conduction-band bottom. No negative state was found to be stable in the gap (though the crossing (0/−1) lies only 0.09 eV inside the conduction band).", "At a charge of +2, with one unpaired electron, its 4 nearest Mg (at first 2.85 Å away) move about 0.15 Å outwards. At a charge of +1, its 4 nearest Mg (at first 2.85 Å away) move by under 0.05 Å on average. At a charge of 0, with one unpaired electron and 54% of the atoms' spin on two Mg and two Sb, its 4 nearest Mg (at first 2.85 Å away) move about 0.15 Å inwards."]}, "run_times": {"this_property": ["Our DFT code, r²SCAN DFPT permittivity and Born charges with their ground state (8 atoms, 72 k-points, 200-point k-mesh for the density and further k-points of its own for the field's response): 97 s on 4 vCPUs (AMD EPYC).", "Our DFT code, RPA@r²SCAN dielectric matrix at one q-point with its ground state (8 atoms, 4 k-points, 786 empty bands, 150 eV screening cutoff): 21 s on 16 vCPUs (AMD EPYC).", "Our DFT code, DD-RSH-CAM single point (8 atoms, 75 k-points): 30 s on 16 vCPUs (AMD EPYC).", "Our DFT code, DD-RSH-CAM's screened stand-in single point with band energies (8 atoms, 75 k-points, bands at 3 k-points): 50 s on 16 vCPUs (AMD EPYC).", "Our DFT code, HSE06 single point with band energies (8 atoms, 75 k-points, bands at 3 k-points): 37 s on 16 vCPUs (AMD EPYC).", "Our DFT code, r²SCAN single point with band energies (8 atoms, 147 k-points, bands at 4 k-points): 7 s on 4 vCPUs (AMD EPYC).", "Our DFT code, r²SCAN DFPT Γ-point phonons, permittivity and Born charges with their ground state (8 atoms, 72 k-points, 200-point k-mesh for the density and further k-points of its own for the field's response): 53 s on 16 vCPUs (AMD EPYC).", "pydefect, finite-size charge corrections, 32 runs: 1 to 4 s each on 4 vCPUs, summing to 69 s.", "Our DFT code, DD-RSH-CAM single point of a supercell, 7 runs (1 k-point): from 2.1 min (47 atoms) to 21 min (47 atoms, spin-polarised) on 4 vCPUs (Intel Xeon), summing to 67 min.", "Its runs, timed or not, include those on the perfect crystal, and the semilocal search for the defect's structures."]}}